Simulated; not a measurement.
{"formula": "V3WRu2", "space_group": "Cmmm", "property": "relaxed structure and formation energy", "method": {"name": "r²SCAN", "program": "dft", "known_error": "On alloys and other crystals with few anions or none in our tests, it missed measured formation enthalpies by 0.05 eV per atom and volumes by 1.5% on average. Its competing phases and elements may have used any of our builds. Put on one zero, their energies agreed within 0.13 meV per atom in nine of ten, but about one magnetic run in fifty ended in another state."}, "notes": ["A learned potential took the relaxation's first steps, and DFT finished it. No distortion of lower symmetry was looked for, except any that an order of spins or orbitals brings, so the crystal may be unstable against one.", "The values with spin–orbit coupling rest on a further run, with no atom moved. All the others leave it out.", "The hull is built from a list of measured and predicted phases of these elements, in the same method. Most of those were relaxed by a learned potential and then loosely by DFT, which in a few left the potential's cell as it was.", "In our tests the cohesive energies of 22 transition metals missed by 0.4 eV per atom on average, and a compound carries its elements' errors in proportion.", "The states at the Fermi level are averaged over about 0.1 eV.", "A label such as V1 counts that element's sites, in the structure's order.", "The formation energy is relative to bcc V, bcc W and hcp Ru.", "Our list of phases has no other structure of this formula, so none was compared."], "values": {"formation_energy_eV_per_atom": -0.278, "energy_above_hull_meV_per_atom": 22, "cohesive_energy_eV_per_atom": 6.04, "band_gap_eV": 0.0, "states_at_fermi_level_per_eV_per_atom": 0.84, "unenhanced_sommerfeld_coefficient_mJ_per_K2_per_mol_of_atoms": 1.97, "density_g_per_cm3": 10.89, "volume_Å3_per_atom": 13.69, "magnetic_order": "none", "formation_energy_with_spin_orbit_eV_per_atom": -0.273, "band_gap_with_spin_orbit_eV": 0.0, "states_at_fermi_level_with_spin_orbit_per_eV_per_atom": 0.84, "dimensions_of_bonding": 3, "is_polar": false, "nearest_neighbours_Å": {"V–W": 2.59, "V–Ru": 2.61}, "neighbours": {"V1": "2 W at 2.59 Å, 6 Ru at 2.61 Å and 6 V (1 at 3.00, 4 at 3.02 and 1 at 3.03 Å)", "V2": "3 W at 2.61 Å, 5 Ru (4 at 2.61 and 1 at 2.62 Å) and 6 V (3 at 3.00, 2 at 3.02 and 1 at 3.03 Å)", "W": "8 V (2 at 2.59 and 6 at 2.61 Å), 4 Ru (2 at 3.00 and 2 at 3.02 Å) and 2 W at 3.03 Å", "Ru1": "8 V at 2.61 Å, 4 W at 3.00 Å and 2 Ru at 3.02 Å", "Ru2": "8 V (4 at 2.61 and 4 at 2.62 Å) and 6 Ru (4 at 3.01 and 2 at 3.02 Å)", "Ru3": "8 V at 2.61 Å, 4 Ru (2 at 3.01 and 2 at 3.02 Å) and 2 W at 3.02 Å"}, "lowest_mixture_of_other_formulas": [{"formula": "V5Ru3", "space_group": "Cmmm", "share_of_atoms": 0.75, "formation_energy_eV_per_atom": -0.367, "structure_is_from": "Alexandria"}, {"formula": "W", "share_of_atoms": 0.167}, {"formula": "V3Ru5", "space_group": "Pbam", "share_of_atoms": 0.083, "formation_energy_eV_per_atom": -0.29, "structure_is_by_analogy": true}], "energy_above_that_mixture_meV_per_atom": 22}, "structure": {"cell": {"a": 4.26, "b": 12.785, "c": 6.031}, "sites": [["V", "4k", 0, 0, 0.2488], ["V", "8n", 0, 0.3326, 0.2487], ["W", "4i", 0, 0.1656, 0], ["Ru", "2b", 0.5, 0, 0], ["Ru", "2c", 0.5, 0, 0.5], ["Ru", "4j", 0, 0.166, 0.5]], "relaxed_in": "r²SCAN", "before_relaxation": {"source": "a calculated one from the Alexandria database", "space_group": "Cmmm", "cell": {"a": 4.291, "b": 12.869, "c": 6.076}, "sites": [["V", "4k", 0, 0, 0.2482], ["V", "8n", 0, 0.3324, 0.248], ["W", "4i", 0, 0.1655, 0], ["Ru", "2b", 0.5, 0, 0], ["Ru", "2c", 0.5, 0, 0.5], ["Ru", "4j", 0, 0.1661, 0.5]]}}, "notes_on_the_results": {"notes": ["No lower state came from starting with parallel or opposed spins."]}, "run_times": {"relaxation_and_ground_state": ["The learned potential PET-OMat, first guess at the structure, which DFT may not use (12 atoms): 11 s on 4 vCPUs (AMD EPYC).", "r²SCAN single point, 10 runs (12 atoms): from 13 s (192 k-points, light settings) to 47 s (192 k-points, spin-polarised, light settings) on 4 vCPUs (AMD EPYC), summing to 5.2 min.", "r²SCAN single point, 2 runs (12 atoms, 192 k-points, spin-polarised, light settings): 11 to 15 s each on 16 vCPUs (AMD EPYC).", "r²SCAN relaxation (12 atoms, 216 k-points, 5 steps): 10 s on 16 vCPUs (AMD EPYC).", "r²SCAN single point with band energies (12 atoms, 270 k-points, bands at 220 k-points): 11 s on 16 vCPUs (AMD EPYC).", "r²SCAN single point with density of states (12 atoms, 144 k-points, 1,152-point k-mesh for the density of states): 11 s on 16 vCPUs (AMD EPYC).", "r²SCAN+SOC single point with density of states (12 atoms, 144 k-points, 1,152-point k-mesh for the density of states): 41 s on 16 vCPUs (AMD EPYC).", "Together these used 48 vCPU-minutes."]}}